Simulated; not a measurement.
{"series": "Capture at the levels of Bi_Hf in monoclinic HfO₂", "what_changes": "the charge", "about": "These values are gathered from the members' own records, and the series may have further members that aren't given here. A pair of members is compared in the methods that have both. The methods disagree on it if two put it in opposite orders, each by more than any stated margin, and it's otherwise too close to tell if one is within that margin. Signs are counted likewise. A percentage is null where the mean size is within the margin. Agreement between methods doesn't show that they're right.", "quantities": [{"quantity": "the level above the valence band, in eV", "methods_and_checks": ["DFT, in supercells of 120 to 224 sites, with the screened hybrid HSE06, r²SCAN with 1/ε∞ of exact exchange (DD-r²SCAN), the middle-range hybrid HISS and plain r²SCAN. Each has its own band edges and its own curves, along the line between the two charges' minima. A small v is a vacancy. HSE06's levels passed their lab check, missing 55 measured ones, mostly in Si, Ge and GaN, by 0.13 eV on average (10% of the gap), while HISS's and r²SCAN's failed it. HSE06's differences within a host missed by 0.14 eV, nearly their own mean size, its only three in oxides were about 0.4 eV too shallow, and no gate oxide or silicon nitride was checked."], "members": [{"member": "(+1/0)", "note": "0 is never the stable charge.", "HSE06": 2.14, "DD-r²SCAN": 2.57, "HISS": 2.73, "r²SCAN": 1.38}, {"member": "(0/-1)", "note": "0 is never the stable charge.", "HSE06": 1.95, "HISS": 2.43, "r²SCAN": 1.32}]}, {"quantity": "the mean of the two charges' relaxation energies, in eV", "methods_and_checks": ["DFT, in supercells of 120 to 224 sites, with the screened hybrid HSE06, r²SCAN with 1/ε∞ of exact exchange (DD-r²SCAN), the middle-range hybrid HISS and plain r²SCAN. Each has its own band edges and its own curves, along the line between the two charges' minima. A small v is a vacancy. These missed their lab check: 20 in HSE06, mostly in GaN, were too large by 0.17 eV on average (53% of their mean), as an offset and not a factor, though changes within a host were good to 28%."], "members": [{"member": "(+1/0)", "note": "0 is never the stable charge.", "HSE06": 1.1, "DD-r²SCAN": 1.16, "HISS": 1.26, "r²SCAN": 0.96}, {"member": "(0/-1)", "note": "0 is never the stable charge.", "HSE06": 0.92, "DD-r²SCAN": 0.97, "HISS": 1.04, "r²SCAN": 0.81}], "agreement": {"margin": 0.03, "all methods": {"on_each_member's_sign": {"disagree": 0}, "on_each_pair's_order": {"disagree": 0}}, "DD-r²SCAN against HSE06": {"on_each_member's_sign": {"disagree": 0}, "on_each_pair's_order": {"disagree": 0}, "mean_difference": 0.055, "mean_absolute_difference_as_percent_of_the_mean_size": 5.4, "mean_absolute_difference_in_changes_between_members_as_percent_of_their_mean_size": 5.6}, "HISS against HSE06": {"on_each_member's_sign": {"disagree": 0}, "on_each_pair's_order": {"disagree": 0}, "mean_difference": 0.14, "mean_absolute_difference_as_percent_of_the_mean_size": 13.9, "mean_absolute_difference_in_changes_between_members_as_percent_of_their_mean_size": 22.2}, "r²SCAN against HSE06": {"on_each_member's_sign": {"disagree": 0}, "on_each_pair's_order": {"disagree": 0}, "mean_difference": -0.125, "mean_absolute_difference_as_percent_of_the_mean_size": 12.4, "mean_absolute_difference_in_changes_between_members_as_percent_of_their_mean_size": 16.7}}}, {"quantity": "the classical barrier to capturing an electron, in eV, where the level is in the gap and the curves give one under 2.5", "methods_and_checks": ["DFT, in supercells of 120 to 224 sites, with the screened hybrid HSE06, r²SCAN with 1/ε∞ of exact exchange (DD-r²SCAN), the middle-range hybrid HISS and plain r²SCAN. Each has its own band edges and its own curves, along the line between the two charges' minima. A small v is a vacancy. These missed their lab check: half of 16 in HSE06 were 0.12 to 2.3 eV where the measured activation energy is under 0.09, so a high one doesn't show that the real capture is slow."], "members": [{"member": "(+1/0)", "note": "0 is never the stable charge."}, {"member": "(0/-1)", "note": "0 is never the stable charge."}]}, {"quantity": "the classical barrier to capturing a hole, in eV, where the level is in the gap and the curves give one under 2.5", "methods_and_checks": ["DFT, in supercells of 120 to 224 sites, with the screened hybrid HSE06, r²SCAN with 1/ε∞ of exact exchange (DD-r²SCAN), the middle-range hybrid HISS and plain r²SCAN. Each has its own band edges and its own curves, along the line between the two charges' minima. A small v is a vacancy. These missed their lab check: half of 16 in HSE06 were 0.12 to 2.3 eV where the measured activation energy is under 0.09, so a high one doesn't show that the real capture is slow."], "members": [{"member": "(+1/0)", "note": "0 is never the stable charge.", "r²SCAN": 0.08}, {"member": "(0/-1)", "note": "0 is never the stable charge."}]}]}